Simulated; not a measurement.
{"formula": "ScHfRuRh", "space_group": "P4mm", "property": "electric field gradients and quadrupole couplings", "method": {"name": "r²SCAN", "program": "dft", "known_error": "In our tests on 74 crystals, 83 quadrupole couplings of various elements lay typically 10% from the measured ones, and within 25% four times in five, though small ones can be far off."}, "notes": ["The gradients are for atoms at rest. Vzz is the tensor's principal value of largest size. A coupling is the size of eQVzz/h, for the isotope's tabulated quadrupole moment Q (Stone, IAEA, INDC(NDS)-0833, 2021).", "Spin–orbit coupling is left out, which can move the gradients at and beside Hf. In our tests it moved some heavy elements' by next to nothing, and Bi's in Bi₂Se₃ by over half."], "caution": "Some of these results are doubtful; see the notes after them.", "structure": {"cell": {"a": 3.231, "c": 6.426}, "sites": [["Sc", "1a", 0, 0, 0], ["Hf", "1a", 0, 0, 0.4923], ["Ru", "1b", 0.5, 0.5, 0.2525], ["Rh", "1b", 0.5, 0.5, 0.7432]], "relaxed_in": "r²SCAN", "starting_structure": "a calculated one from the Alexandria database"}, "values": {"sites": {"Sc": {"Vzz_1e21_V_per_m2": 0.1, "asymmetry": 0.0, "Vzz_axis": "along c", "isotope": "45Sc", "quadrupole_coupling_size_MHz": 0.536, "highest_NQR_line_MHz": 0.115}, "Hf": {"Vzz_1e21_V_per_m2": 2.9, "asymmetry": 0.0, "isotope": "177Hf", "quadrupole_coupling_size_MHz": 236, "highest_NQR_line_MHz": 50.6}, "Ru": {"Vzz_1e21_V_per_m2": 2.3, "asymmetry": 0.0, "isotope": "101Ru", "quadrupole_coupling_size_MHz": 25.5, "highest_NQR_line_MHz": 7.66}, "Rh": {"Vzz_1e21_V_per_m2": -4.29, "asymmetry": 0.0}}}, "ground_state": {"method": "r²SCAN", "program": "dft", "energy_above_hull_meV_per_atom": 33, "magnetic_order": "none"}, "notes_on_the_results": {"notes": ["At Hf, Ru and Rh, a coarser mesh of k-points may change the gradient by up to a quarter, or by 0.04 × 10²¹ V/m² where it is small."]}, "run_times": {"this_property": ["r²SCAN single point with electric field gradients (4 atoms, 15,000 k-points): 29 s on 16 vCPUs (AMD EPYC).", "r²SCAN single point with electric field gradients (4 atoms, 5,776 k-points): 42 s on 4 vCPUs (AMD EPYC).", "Together these used 11 vCPU-minutes."]}}